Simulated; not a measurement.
{"material": "amorphous Mg₀.₈Sn₀.₂O₁.₂ on GaN", "family": "amorphous insulators on GaN and silicon carbide", "design": {"channel": "GaN", "host": "Mg", "guest": "Sn", "share": 0.2, "nitrogen": 0}, "what": "one cell of amorphous Mg₀.₈Sn₀.₂O₁.₂", "formula": "Mg44Sn11O66", "method": "Quenched from the melt with the learned potential PET-MAD, which also gave the vibrations, and relaxed with its cell in r²SCAN (our DFT code). The gap with vibrations is from one snapshot, so its difference from the gap at rest is noisy. A gap is at Γ. It passes over one filled level for every 20 anions, and up to as many empty ones that are spread over fewer than ten atoms. The optical permittivity is from r²SCAN in VASP.", "check_against_measurements": {"summary": "Barriers for holes were compared with 18 photoemission values from three groups, mostly of simple oxides on GaN. A change of insulator within one group's values was 0.63 eV off, against 1.03 eV for predicting no change, but among the metal oxides alone it was hardly better than predicting no change. Barriers for electrons failed the same check (1.6 eV off, no better than no change), and oxynitrides, the interface's own dipole and the other properties are unchecked.", "properties": {"barrier for holes": {"bar": "missed, with an error in a change of 0.63 eV, where 0.5 was allowed and predicting no change gives 1.03", "least_change_taken_as_resolved": "0.65 eV"}}, "failed": {"barrier for electrons": "an error in a change of 1.63 eV, against a bar of 0.50 and 1.60 for predicting no change"}}, "known_limit": "Against 12 measured cases on GaN and SiC, ten of this method's conduction edges were within about 0.8 eV, as often high as low. MgO's was about 3 eV too low, and that of an oxide of Al and Ti 1.5 eV too high. So a change in the barrier for electrons between insulators was no better than predicting none.", "caveats": ["By our own rule, a cell is partly crystallised if its cations' strongest Bragg peak is over half a perfect crystal's. Glassy ones have 0.15 to 0.4 of it, and some lie between.", "The hybrid's gaps of these glasses can miss those of real films by about 2 eV either way. Silica's is 9.9 eV against a measured 8.9 (Afanas'ev and Stesmans, 2000), and MgO's barriers on GaN are 2.3 eV for holes and 0.1 for electrons, against a measured 1.2 and 2.8 (Supardan and colleagues, 2019)."], "quench_ps": 14.4, "partly_crystallised": true, "density_g_cm3": 3.96, "optical_permittivity_zz": 3.169, "gap_ev": {"r2scan": 2.746, "hse06": 3.764, "dielectric_dependent_pbe0": 5.123, "dielectric_dependent_pbe0_with_vibrations": 4.973}, "cations": {"Mg": {"anions_around": 4.75, "median_bond_angstrom": 2.032}, "Sn": {"anions_around": 5.455, "median_bond_angstrom": 2.039}}, "largest_force_left_ev_angstrom": 0.013, "structure_from_learned_potential": {"lattice_angstrom": [[11.304, 0.0, 0.0], [0.0, 11.304, 0.0], [0.0, 0.0, 11.304]], "sites_fractional": [["O", 0.2636, 0.1955, 0.2403], ["Sn", 0.0108, 0.3648, 0.9447], ["O", 0.0334, 0.974, 0.1382], ["Mg", 0.7452, 0.4842, 0.0935], ["Mg", 0.1362, 0.3114, 0.2216], ["Mg", 0.0311, 0.1792, 0.4643], ["Mg", 0.4427, 0.4487, 0.626], ["O", 0.0487, 0.2688, 0.0832], ["O", 0.1746, 0.7962, 0.9358], ["O", 0.5747, 0.7309, 0.1711], ["Mg", 0.1946, 0.9096, 0.0672], ["Mg", 0.0822, 0.0095, 0.3027], ["Sn", 0.5282, 0.9558, 0.5032], ["Mg", 0.7776, 0.3974, 0.8183], ["O", 0.586, 0.4572, 0.5012], ["O", 0.1748, 0.0831, 0.4387], ["Mg", 0.6014, 0.6013, 0.8205], ["O", 0.4976, 0.4626, 0.7951], ["Mg", 0.6041, 0.3911, 0.327], ["Sn", 0.1709, 0.7552, 0.2993], ["O", 0.3793, 0.9361, 0.6021], ["Mg", 0.8484, 0.0424, 0.1869], ["Mg", 0.3484, 0.1388, 0.9283], ["Sn", 0.8396, 0.5728, 0.3347], ["Mg", 0.4212, 0.8119, 0.2117], ["O", 0.9917, 0.9478, 0.8317], ["Mg", 0.6897, 0.1565, 0.7368], ["Sn", 0.5426, 0.6306, 0.4354], ["O", 0.4987, 0.8035, 0.3917], ["O", 0.2732, 0.724, 0.7362], ["Sn", 0.393, 0.3005, 0.1389], ["O", 0.0594, 0.5897, 0.5993], ["Mg", 0.595, 0.9048, 0.7927], ["O", 0.4998, 0.5345, 0.2949], ["O", 0.0771, 0.3088, 0.5788], ["O", 0.8317, 0.6354, 0.1674], ["O", 0.8835, 0.7901, 0.9964], ["Mg", 0.531, 0.3462, 0.9204], ["O", 0.2566, 0.9098, 0.2445], ["O", 0.3091, 0.6644, 0.2402], ["O", 0.9193, 0.1096, 0.5859], ["O", 0.6654, 0.8904, 0.9639], ["Mg", 0.3334, 0.4672, 0.8706], ["Mg", 0.943, 0.2622, 0.6845], ["Mg", 0.3141, 0.1972, 0.4119], ["Mg", 0.0977, 0.5327, 0.7663], ["O", 0.1945, 0.0553, 0.959], ["Mg", 0.1141, 0.8019, 0.7711], ["O", 0.3843, 0.2864, 0.5558], ["O", 0.7731, 0.2958, 0.6744], ["O", 0.2, 0.7641, 0.4781], ["O", 0.8627, 0.085, 0.0098], ["Mg", 0.2375, 0.3063, 0.6486], ["O", 0.3584, 0.3145, 0.9554], ["Mg", 0.2243, 0.9382, 0.5247], ["Mg", 0.7566, 0.2223, 0.0198], ["Mg", 0.0214, 0.7386, 0.4932], ["O", 0.1223, 0.9453, 0.6631], ["O", 0.7157, 0.6832, 0.4117], ["O", 0.531, 0.9695, 0.2094], ["O", 0.2654, 0.4273, 0.1806], ["O", 0.4531, 0.0822, 0.401], ["O", 0.5708, 0.1015, 0.617], ["Mg", 0.7413, 0.8119, 0.5318], ["Mg", 0.4262, 0.7698, 0.6572], ["O", 0.0134, 0.6087, 0.3616], ["O", 0.8662, 0.4844, 0.4904], ["O", 0.6607, 0.6009, 0.9889], ["O", 0.0235, 0.2028, 0.8396], ["O", 0.545, 0.4041, 0.0875], ["O", 0.2707, 0.1611, 0.7481], ["Mg", 0.3287, 0.5088, 0.3193], ["O", 0.0951, 0.7094, 0.1399], ["O", 0.3794, 0.8632, 0.0401], ["O", 0.7587, 0.9875, 0.7613], ["Mg", 0.4161, 0.08, 0.6983], ["Mg", 0.8368, 0.271, 0.2981], ["O", 0.477, 0.2804, 0.2977], ["O", 0.4751, 0.0283, 0.8529], ["Mg", 0.8929, 0.6327, 0.689], ["O", 0.735, 0.1782, 0.1817], ["O", 0.3619, 0.5966, 0.9916], ["O", 0.2267, 0.485, 0.451], ["O", 0.2552, 0.4653, 0.716], ["Sn", 0.3452, 0.7527, 0.9051], ["Mg", 0.5065, 0.5774, 0.1087], ["Mg", 0.7935, 0.0977, 0.4639], ["O", 0.1183, 0.5093, 0.959], ["Mg", 0.038, 0.1071, 0.0275], ["Mg", 0.2432, 0.6127, 0.5815], ["Mg", 0.6429, 0.8596, 0.2879], ["Mg", 0.9505, 0.8135, 0.1785], ["O", 0.7414, 0.5504, 0.7262], ["O", 0.423, 0.6197, 0.5647], ["O", 0.6643, 0.2526, 0.8805], ["Mg", 0.7333, 0.4363, 0.5871], ["Mg", 0.9249, 0.956, 0.6631], ["O", 0.6897, 0.2294, 0.4087], ["O", 0.7861, 0.8774, 0.1929], ["Mg", 0.5382, 0.2268, 0.4963], ["O", 0.5017, 0.7502, 0.8188], ["O", 0.8945, 0.7932, 0.5984], ["Sn", 0.0515, 0.4572, 0.4732], ["Sn", 0.7198, 0.7509, 0.0721], ["O", 0.0218, 0.8457, 0.3444], ["Mg", 0.515, 0.981, 0.0285], ["Mg", 0.3692, 0.0492, 0.2327], ["O", 0.7619, 0.4306, 0.2616], ["O", 0.435, 0.1332, 0.0843], ["Sn", 0.8357, 0.943, 0.915], ["Mg", 0.033, 0.6898, 0.9724], ["O", 0.9605, 0.42, 0.7836], ["O", 0.6971, 0.9538, 0.4331], ["Mg", 0.5917, 0.1354, 0.2688], ["Mg", 0.2194, 0.5768, 0.0976], ["Sn", 0.129, 0.0658, 0.7941], ["O", 0.8372, 0.3815, 0.9906], ["O", 0.015, 0.333, 0.3459], ["O", 0.9227, 0.1088, 0.3354], ["O", 0.0062, 0.6747, 0.8068], ["O", 0.5948, 0.8319, 0.6216]]}, "structure_after_r2scan": {"lattice_angstrom": [[11.178, -0.072, -0.029], [-0.072, 11.189, -0.083], [-0.029, -0.083, 11.504]], "sites_fractional": [["O", 0.2592, 0.1924, 0.242], ["Sn", 0.0118, 0.3648, 0.9426], ["O", 0.034, 0.9767, 0.1393], ["Mg", 0.7426, 0.4824, 0.0949], ["Mg", 0.1346, 0.3112, 0.2209], ["Mg", 0.0314, 0.1774, 0.4654], ["Mg", 0.4402, 0.4508, 0.6287], ["O", 0.0503, 0.272, 0.0801], ["O", 0.1743, 0.795, 0.9352], ["O", 0.5742, 0.7296, 0.1716], ["Mg", 0.1949, 0.9071, 0.0678], ["Mg", 0.0881, 0.011, 0.3009], ["Sn", 0.5267, 0.9547, 0.504], ["Mg", 0.7783, 0.3997, 0.8178], ["O", 0.5849, 0.4574, 0.502], ["O", 0.176, 0.083, 0.4412], ["Mg", 0.6026, 0.6015, 0.8227], ["O", 0.4978, 0.46, 0.7961], ["Mg", 0.6037, 0.3898, 0.3312], ["Sn", 0.1689, 0.7536, 0.2991], ["O", 0.3783, 0.9354, 0.6028], ["Mg", 0.8527, 0.0438, 0.1854], ["Mg", 0.3496, 0.1363, 0.9278], ["Sn", 0.8387, 0.5745, 0.3334], ["Mg", 0.4204, 0.8116, 0.2108], ["O", 0.9914, 0.9453, 0.8313], ["Mg", 0.6913, 0.1555, 0.7382], ["Sn", 0.5406, 0.6305, 0.4369], ["O", 0.4976, 0.8026, 0.3911], ["O", 0.2716, 0.7248, 0.7368], ["Sn", 0.3938, 0.2989, 0.1366], ["O", 0.059, 0.5915, 0.5985], ["Mg", 0.5955, 0.9043, 0.7944], ["O", 0.4998, 0.5329, 0.297], ["O", 0.0751, 0.311, 0.5765], ["O", 0.8318, 0.6373, 0.1698], ["O", 0.8837, 0.7899, 0.9975], ["Mg", 0.5323, 0.3469, 0.9206], ["O", 0.2562, 0.9096, 0.2431], ["O", 0.308, 0.6633, 0.2393], ["O", 0.9183, 0.1088, 0.5865], ["O", 0.665, 0.8898, 0.9644], ["Mg", 0.331, 0.4638, 0.8703], ["Mg", 0.943, 0.2637, 0.6836], ["Mg", 0.3154, 0.1978, 0.411], ["Mg", 0.0975, 0.5334, 0.7636], ["O", 0.1942, 0.0533, 0.9573], ["Mg", 0.1127, 0.8027, 0.7732], ["O", 0.384, 0.2871, 0.5551], ["O", 0.771, 0.297, 0.6742], ["O", 0.1999, 0.7654, 0.4754], ["O", 0.8647, 0.086, 0.0099], ["Mg", 0.2366, 0.304, 0.6469], ["O", 0.3589, 0.3131, 0.9564], ["Mg", 0.2224, 0.9392, 0.527], ["Mg", 0.7568, 0.2226, 0.0209], ["Mg", 0.021, 0.7413, 0.4917], ["O", 0.1218, 0.9454, 0.6648], ["O", 0.7153, 0.6847, 0.4105], ["O", 0.5315, 0.9705, 0.2109], ["O", 0.2672, 0.4262, 0.1779], ["O", 0.4547, 0.0827, 0.4042], ["O", 0.5711, 0.1019, 0.6193], ["Mg", 0.7403, 0.8129, 0.5311], ["Mg", 0.426, 0.7704, 0.6604], ["O", 0.015, 0.6095, 0.3611], ["O", 0.864, 0.486, 0.4866], ["O", 0.6606, 0.5998, 0.9892], ["O", 0.0229, 0.2033, 0.8373], ["O", 0.5479, 0.4036, 0.0865], ["O", 0.2718, 0.163, 0.7495], ["Mg", 0.3268, 0.5087, 0.3175], ["O", 0.0952, 0.7097, 0.1378], ["O", 0.3804, 0.8605, 0.041], ["O", 0.759, 0.9865, 0.7648], ["Mg", 0.4163, 0.0792, 0.7002], ["Mg", 0.838, 0.272, 0.299], ["O", 0.4774, 0.2766, 0.2914], ["O", 0.4733, 0.0253, 0.8526], ["Mg", 0.8928, 0.6359, 0.6864], ["O", 0.7374, 0.1792, 0.181], ["O", 0.3631, 0.5957, 0.9902], ["O", 0.2268, 0.4869, 0.449], ["O", 0.2559, 0.4643, 0.7152], ["Sn", 0.3455, 0.7516, 0.9047], ["Mg", 0.5051, 0.5763, 0.1078], ["Mg", 0.7951, 0.0977, 0.4628], ["O", 0.1213, 0.5102, 0.9556], ["Mg", 0.0415, 0.1075, 0.0288], ["Mg", 0.2422, 0.6156, 0.5792], ["Mg", 0.6436, 0.859, 0.2891], ["Mg", 0.9499, 0.8126, 0.1778], ["O", 0.7411, 0.5527, 0.7256], ["O", 0.4228, 0.6211, 0.5662], ["O", 0.6657, 0.2513, 0.8811], ["Mg", 0.7335, 0.4381, 0.5876], ["Mg", 0.9236, 0.9568, 0.6659], ["O", 0.6902, 0.2298, 0.4085], ["O", 0.7854, 0.8794, 0.1926], ["Mg", 0.5412, 0.2267, 0.5022], ["O", 0.5025, 0.7494, 0.8185], ["O", 0.8944, 0.7941, 0.5974], ["Sn", 0.0503, 0.4585, 0.4719], ["Sn", 0.7191, 0.7517, 0.073], ["O", 0.021, 0.8469, 0.3426], ["Mg", 0.5158, 0.9798, 0.0307], ["Mg", 0.3704, 0.0504, 0.2337], ["O", 0.7605, 0.4302, 0.261], ["O", 0.4308, 0.1298, 0.0829], ["Sn", 0.8365, 0.9421, 0.916], ["Mg", 0.0316, 0.6879, 0.9704], ["O", 0.9605, 0.4184, 0.7845], ["O", 0.6966, 0.9534, 0.4348], ["Mg", 0.5959, 0.1353, 0.2722], ["Mg", 0.2201, 0.5765, 0.0956], ["Sn", 0.1287, 0.0666, 0.7954], ["O", 0.8383, 0.3841, 0.99], ["O", 0.015, 0.3342, 0.3446], ["O", 0.9229, 0.1092, 0.3366], ["O", 0.0036, 0.6741, 0.8068], ["O", 0.5943, 0.832, 0.6212]]}, "run_times": ["r²SCAN and HSE06 on the channel's crystal in our DFT code (4 atoms): 11 s on 16 vCPUs (Intel Xeon).", "melt, quench and vibrations of the glass with PET-MAD, 6 runs (121 atoms): 2,521 to 2,920 s each on 4 vCPUs (AMD EPYC).", "r²SCAN relaxation of the glass in our DFT code, 6 runs (121 atoms): 97 to 384 s each on 16 vCPUs (AMD EPYC, Intel Xeon).", "levels of the glass in our DFT code, once with HSE06 and twice with dielectric-dependent PBE0, 6 runs (121 atoms): 263 to 393 s each on 16 vCPUs (AMD EPYC).", "melt and quench of the insulator on the channel with PET-MAD, 10 runs (309 atoms): 650 to 1,788 s each on 16 vCPUs (AMD EPYC, Intel Xeon).", "r²SCAN relaxation of the stack in our DFT code, 10 runs (399 atoms): 354 to 1,580 s each on 16 vCPUs (AMD EPYC, Intel Xeon)."]}